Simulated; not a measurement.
{"material": "amorphous Ti₄₅Ge₃₂Nb₂₃ oxide", "family": "optical oxide films and glasses", "design": {"base": "Ti", "second": "Ge", "second_percent": 32, "third": "Nb", "third_percent": 23, "fourth": null, "fourth_percent": 0}, "nominal_atomic_percent": {"Ge": 10.27, "Nb": 7.38, "O": 67.9, "Ti": 14.45}, "method": "One cell of this glass, which learned potentials quenched from the melt and DFT then relaxed. One cell's values scatter about the glass's. Springs kept the hot anions from pairing. So fast a quench leaves more disorder than a real glass has, and the composition may really crystallise or unmix. VASP then calculated the cells in r²SCAN+rVV10 at one k-point, without spin. A cell counts as relaxed if no force is over 0.15 eV/Å. A learned potential proposes how the ions follow a strain or a field, and directions in which it slides are pinned. That can leave one cell's modulus a fifth too high. The moduli are Voigt's averages, an upper bound. Neighbours are counted within 1.32 times the cation's usual distance to its three nearest anions, and their means are over the cations. The mean bond length averages each kind of bond's median. The formation energy is from the elements' crystals and molecules, whose runs had their own cutoff and k-meshes, with no correction. The electrons' responses are plain r²SCAN's. The spectrum is of independent electrons on a finer mesh, with the empty bands raised by HSE06's shift. Tauc's line is fitted where α is 30,000 to 200,000 per cm, and no gap is given where it ends well below the cells' lowest transitions. The index is at 633 nm, from ε∞ in a finite field, with that spectrum's dispersion.", "check_against_measurements": {"summary": "Against measurements on dense films and bulk glasses of oxides and oxynitrides, this method's mean error, and its root-mean-square error in a change, were: density 1% low and 5% (45 cases); Young's modulus 18% low and 21% (29 cases); index 1% high and 3% (34 cases); dielectric constant κ 3% low and 37% (76 cases); Tauc gap 13% low and 23% (31 cases, and 1 with no value). Over amorphous materials of all sorts, they were 1% high and 2% for 50 bond lengths, and 1% high and 13% for 53 coordination numbers. No formation energy or thermal conductivity was compared.", "properties": {"density": {"bar": "met", "least_change_taken_as_resolved": "12%"}, "Young's modulus": {"bar": "missed, with an error in a change of 21% (23% among films), against a bar of 11% and 64% for predicting no change", "least_change_taken_as_resolved": "26%"}, "refractive index": {"bar": "missed, with an error in a change of 4.1% among films, against a bar of 3.5% and 19% for predicting no change", "least_change_taken_as_resolved": "7%"}, "dielectric constant κ": {"bar": "missed, with an error in a change of 37% (45% among films), against a bar of 15% and 90% for predicting no change", "least_change_taken_as_resolved": "57%"}, "Tauc gap": {"bar": "missed, with an error in a change of 23%, against a bar of 9% and 39% for predicting no change", "least_change_taken_as_resolved": "26%"}, "mean bond length": {"bar": "missed, with an error in a change of 2.7% among films, against a bar of 2% and 22% for predicting no change", "least_change_taken_as_resolved": "4%"}, "mean coordination number": {"bar": "missed, with an error in a change of 13% (15% among films), against a bar of 10% and 69% for predicting no change", "least_change_taken_as_resolved": "17%"}}}, "atoms_in_the_cell": {"Ge": 11, "Nb": 6, "O": 67, "Ti": 15}, "density_g_per_cm3": 4.066, "youngs_modulus_gpa": 74.28, "mean_coordination": 5.062, "mean_bond_length_angstrom": 1.885, "formation_energy_ev_per_atom": -2.65, "bulk_modulus_gpa": 43.704, "shear_modulus_gpa": 30.524, "failures": [], "structure_from_the_learned_potential": {"cubic_cell_side_angstrom": 10.955, "positions_angstrom": {"Ge": [[2.278, 1.353, 0.997], [4.088, 1.086, 9.455], [5.252, 3.816, 5.576], [0.325, 9.723, 7.487], [9.358, 1.905, 8.77], [8.938, 0.203, 6.19], [2.561, 2.604, 5.516], [0.466, 3.847, 3.381], [7.709, 6.746, 8.308], [7.767, 10.411, 10.665], [1.369, 2.521, 8.256]], "Nb": [[2.577, 5.39, 1.47], [6.346, 0.753, 2.219], [5.253, 8.902, 8.422], [10.898, 5.309, 8.761], [9.252, 8.126, 3.253], [2.058, 8.38, 9.963]], "O": [[0.878, 1.252, 10.942], [10.279, 2.597, 3.136], [2.029, 0.534, 2.574], [9.593, 10.04, 7.354], [3.794, 8.821, 10.128], [2.975, 2.998, 1.256], [5.066, 7.059, 8.941], [0.604, 8.285, 6.51], [7.481, 10.368, 5.671], [4.815, 7.873, 4.084], [6.435, 2.963, 6.481], [5.457, 5.451, 5.051], [5.493, 10.363, 3.78], [7.316, 1.008, 0.512], [0.604, 9.514, 9.213], [10.261, 5.934, 10.406], [9.394, 6.51, 7.805], [5.052, 2.862, 4.129], [5.014, 9.279, 6.47], [1.154, 2.728, 6.52], [6.084, 2.756, 1.619], [1.563, 10.835, 6.991], [6.927, 8.112, 7.568], [2.052, 3.227, 3.947], [0.591, 5.655, 6.908], [7.003, 5.206, 7.849], [1.246, 9.445, 0.566], [7.824, 2.756, 9.172], [9.275, 7.365, 4.965], [0.077, 1.413, 8.566], [9.773, 3.796, 8.332], [6.516, 9.825, 9.559], [8.232, 4.179, 0.534], [0.229, 8.296, 2.925], [0.908, 4.589, 1.821], [1.831, 7.123, 0.627], [9.014, 9.902, 3.296], [9.164, 0.469, 9.836], [1.237, 3.999, 9.199], [9.091, 9.413, 0.217], [5.43, 2.051, 9.881], [3.54, 9.239, 2.302], [8.786, 4.543, 5.923], [10.882, 5.193, 4.327], [4.078, 4.931, 2.671], [3.445, 0.474, 0.004], [7.51, 6.719, 10.091], [8.665, 1.677, 7.114], [4.349, 10.767, 8.258], [3.569, 5.504, 10.858], [3.655, 3.728, 6.286], [10.279, 0.289, 1.681], [10.107, 0.589, 4.978], [5.497, 7.193, 1.197], [2.551, 6.752, 2.907], [4.45, 1.117, 2.45], [2.949, 6.538, 5.712], [7.717, 1.252, 3.333], [2.988, 2.02, 8.485], [3.359, 1.02, 5.329], [2.841, 9.609, 4.872], [2.927, 8.596, 7.808], [1.518, 6.787, 8.946], [6.428, 9.911, 1.406], [7.071, 8.266, 3.569], [5.901, 4.574, 10.458], [8.815, 6.836, 1.917]], "Ti": [[8.677, 5.859, 0.376], [6.776, 3.017, 10.702], [5.534, 8.531, 2.364], [7.856, 3.738, 7.286], [10.685, 10.654, 0.082], [1.918, 7.166, 7.036], [6.275, 9.227, 5.016], [4.506, 3.085, 2.44], [4.019, 6.325, 4.283], [3.413, 10.721, 3.496], [3.223, 10.359, 6.466], [9.988, 5.853, 5.769], [1.797, 8.343, 2.082], [9.565, 0.893, 3.249], [5.276, 6.218, 10.544]]}}, "structure_relaxed_by_dft": {"cubic_cell_side_angstrom": 10.872, "positions_angstrom": {"Ge": [[2.21, 1.381, 0.96], [4.051, 1.072, 9.384], [5.259, 3.805, 5.524], [0.293, 9.614, 7.432], [9.269, 1.846, 8.735], [8.854, 0.16, 6.15], [2.574, 2.643, 5.477], [0.451, 3.889, 3.38], [7.632, 6.69, 8.208], [7.677, 10.275, 10.687], [1.34, 2.467, 8.194]], "Nb": [[2.529, 5.325, 1.417], [6.366, 0.776, 2.287], [5.213, 8.818, 8.344], [10.826, 5.256, 8.715], [9.139, 8.097, 3.211], [2.07, 8.312, 9.9]], "O": [[0.802, 1.301, 10.832], [10.203, 2.606, 3.225], [2.017, 0.583, 2.56], [9.467, 9.889, 7.316], [3.836, 8.692, 10.083], [2.942, 3.017, 1.213], [5.036, 6.949, 8.774], [0.591, 8.165, 6.457], [7.38, 10.277, 5.63], [4.744, 7.825, 4.034], [6.456, 2.897, 6.355], [5.479, 5.421, 4.946], [5.468, 10.289, 3.729], [7.335, 1.022, 0.584], [0.587, 9.414, 9.159], [10.189, 5.947, 10.336], [9.337, 6.474, 7.752], [4.93, 2.826, 4.103], [4.918, 9.18, 6.393], [1.144, 2.731, 6.458], [6.131, 2.776, 1.694], [1.523, 10.732, 6.914], [6.868, 8.046, 7.409], [2.066, 3.311, 3.918], [0.61, 5.578, 6.87], [6.945, 5.126, 7.782], [1.266, 9.396, 0.581], [7.733, 2.699, 9.101], [9.155, 7.407, 4.953], [0.058, 1.333, 8.454], [9.694, 3.744, 8.276], [6.484, 9.685, 9.495], [8.228, 4.126, 0.505], [0.19, 8.301, 2.933], [0.833, 4.573, 1.77], [1.78, 7.084, 0.643], [8.808, 9.871, 3.198], [9.071, 0.398, 9.782], [1.223, 3.933, 9.177], [9.058, 9.301, 0.293], [5.375, 2.012, 9.907], [3.527, 9.191, 2.253], [8.762, 4.559, 5.851], [10.828, 5.293, 4.271], [4.078, 4.923, 2.578], [3.327, 0.427, 10.836], [7.438, 6.685, 9.993], [8.615, 1.646, 7.049], [4.337, 10.685, 8.175], [3.492, 5.48, 10.713], [3.681, 3.732, 6.291], [10.268, 0.29, 1.724], [10.087, 0.452, 4.962], [5.437, 7.14, 1.16], [2.497, 6.681, 2.888], [4.45, 1.111, 2.352], [2.964, 6.455, 5.676], [7.684, 1.327, 3.436], [2.983, 2.003, 8.374], [3.339, 1.031, 5.277], [2.801, 9.541, 4.795], [2.885, 8.531, 7.784], [1.53, 6.709, 8.901], [6.435, 9.845, 1.366], [6.985, 8.162, 3.516], [5.86, 4.548, 10.458], [8.712, 6.751, 1.931]], "Ti": [[8.604, 5.832, 0.365], [6.762, 2.99, 10.671], [5.468, 8.485, 2.311], [7.853, 3.696, 7.19], [10.601, 10.54, 0.107], [1.931, 7.074, 6.996], [6.214, 9.097, 4.991], [4.492, 3.084, 2.392], [3.986, 6.263, 4.211], [3.405, 10.686, 3.459], [3.183, 10.298, 6.393], [9.927, 5.907, 5.737], [1.775, 8.3, 2.11], [9.525, 0.88, 3.267], [5.204, 6.178, 10.422]]}}, "run_times": ["melt and quench on the learned potential PET-MAD-S 1.6 (with VASP's single points, to correct its pressure), 6 runs (99 to 103 atoms): 8,235 to 9,207 s each on 4 vCPUs (AMD EPYC).", "r²SCAN+rVV10 relaxation in VASP, 6 runs (99 to 103 atoms): 920 to 2,580 s each on 16 vCPUs (AMD EPYC).", "r²SCAN response to a field in VASP, 4 runs (99 to 103 atoms): 2,507 to 3,338 s each on 16 vCPUs (AMD EPYC).", "r²SCAN+rVV10 force constants in VASP, 4 runs (99 to 103 atoms): 1,144 to 1,951 s each on 16 vCPUs (AMD EPYC, Intel Xeon).", "r²SCAN+rVV10 elastic constants in VASP, 6 runs (99 to 103 atoms): 2,133 to 2,699 s each on 16 vCPUs (AMD EPYC, Intel Xeon).", "HSE06 levels in VASP, 4 runs (99 to 103 atoms): 260 to 762 s each on 16 vCPUs (AMD EPYC, Intel Xeon).", "r²SCAN optical spectrum in VASP, 4 runs (99 to 103 atoms): 501 to 1,717 s each on 16 vCPUs (AMD EPYC)."]}